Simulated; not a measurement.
{"formula": "RhPt3", "space_group": "Cmmm", "property": "Bader charges", "method": {"name": "r²SCAN, with Bader's analysis of the density", "program": "our DFT code", "known_error": "In our tests on over 100 crystals, our DFT code's and VASP's mean charges of an element differed by 0.01 e in the median, and by about 0.3 e at most, in perchlorates, where our DFT code's match a calculation with all the electrons."}, "notes": ["Sites are numbered by element in the order of the structure's list, and are given only where an element's atoms differ by 0.05 e or more.", "A Bader charge is not an oxidation state: in a salt it's usually smaller, and in an alloy it also counts how the atoms share the space.", "Our own script averages the atoms' charges, and gives any maximum of the density on a bond between two like atoms of a non-metal or metalloid to those atoms.", "Electrons between the atoms, as in an electride, count as an atom's unless the density has a maximum there.", "The values leave out spin–orbit coupling.", "The remaining notes are on the crystal's structure and ground state.", "The magnetic orders were compared without spin–orbit coupling, which is strong on Rh, and can change which is lowest."], "caution": "The crystal's structure or ground state is in some doubt; see the notes after the results.", "structure": {"cell": {"a": 5.533, "b": 7.835, "c": 2.764}, "sites": [["Rh", "2a", 0, 0, 0], ["Pt", "2b", 0.5, 0, 0], ["Pt", "4f", 0.25, 0.25, 0.5]], "relaxed_in": "r²SCAN", "starting_structure": "a calculated one from the Alexandria database"}, "values": {"mean_charges_e": {"Rh": 0.24, "Pt": -0.08}, "charges_of_unlike_sites_e": {"Pt1": -0.04, "Pt2": -0.1}, "mean_basin_volumes_Å3": {"Rh": 13.7, "Pt": 15.4}}, "ground_state": {"method": "r²SCAN", "program": "our DFT code", "energy_above_hull_meV_per_atom": 18, "magnetic_order": "ferromagnetic"}, "notes_on_the_results": {"notes": ["The remaining notes are on the crystal's structure and ground state.", "The crystal lies 18 meV per atom above another structure of this formula, one from the Materials Project in space group I4/mmm.", "DFT often gives a metal weak moments that the real one lacks, so this one's may not be real.", "Spin–orbit coupling takes the ground state's largest spin moment from 0.79 to 0.42 μB."]}, "run_times": {"this_property": ["Our DFT code, r²SCAN single point with Bader charges (4 atoms, 3,456 k-points, spin-polarised): 47 s on 16 vCPUs (Intel Xeon)."]}}